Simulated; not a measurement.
{"formula": "MnAlF5", "space_group": "Immm", "property": "magnetic ground state among collinear orders", "method": {"name": "r²SCAN+U (U = 1.7 eV on Mn)", "program": "dft", "known_error": "On oxides and halides with a U in our tests, it told rightly whether a magnet has a net moment or is an antiferromagnet in 158 of 184, missed measured ordered moments by 0.3 μB on average, and gave an order to 10 of 11 that really have none. Its competing phases and elements may have used any of our builds. Put on one zero, their energies agreed within 0.13 meV per atom in nine of ten, but about one magnetic run in fifty ended in another state."}, "notes": ["The moments are spins alone, and a site's is that within a sphere whose radius is about 0.4 of its atom's shortest bond.", "In our tests on five chlorides and bromides, the gap in r²SCAN with a U was up to 1.5 eV too narrow. We have tested no fluoride, whose gap may be several eV too narrow."], "caution": "Some of these results are doubtful; see the notes after them.", "structure": {"cell": {"a": 3.593, "b": 6.26, "c": 7.597}, "sites": [["Mn", "2a", 0, 0, 0], ["Al", "2c", 0.5, 0.5, 0], ["F", "2d", 0.5, 0, 0.5], ["F", "4h", 0, 0.2909, 0.5], ["F", "4i", 0, 0, 0.266]], "relaxed_in": "r²SCAN+U (U = 1.7 eV on Mn)", "starting_structure": "a calculated one from the Alexandria database"}, "values": {"magnetic_order": "antiferromagnetic", "kind_of_order_is_decided_in_this_method": true, "net_moment_μB_per_formula_unit": 0.0, "site_moments_μB": {"Mn": [4.18, -4.18]}, "list_of_orders": [{"order": "the ground state's order (spins opposed in all of the Mn–Mn pairs at 3.59 Å, half at 5.24 Å and all at 6.26 Å)", "energy_meV_per_magnetic_atom": -1.4}, {"order": "spins opposed in all of the Mn–Mn pairs at 3.59 Å, half at 5.24 Å and none at 6.26 Å", "energy_meV_per_magnetic_atom": -1.4}, {"order": "spins opposed in half of the Mn–Mn pairs at 3.59 Å, 3/4 at 5.24 Å and none at 6.26 Å", "energy_meV_per_magnetic_atom": -0.9}, {"order": "spins opposed in half of the Mn–Mn pairs at 3.59 Å, 1/4 at 5.24 Å and none at 6.26 Å", "energy_meV_per_magnetic_atom": -0.7}, {"order": "parallel spins", "energy_meV_per_magnetic_atom": 0}]}, "ground_state": {"method": "r²SCAN+U", "program": "dft", "energy_above_hull_meV_per_atom": 14}, "notes_on_the_results": {"notes": ["By their coarse meshes of k-points, the list's energies can be several meV off.", "Spins are opposed in all of the Mn–Mn pairs at 3.59 Å. The spins form alternating (110) layers, 3.1 Å apart.", "This is the lowest state found from seven collinear starts. The list's distances and energies, per Mn, are from rougher runs with fewer k-points, on the structure relaxed from parallel spins. With the full k-points, and relaxed only where that promised a gain, this state lies 1.4 meV per Mn below parallel spins. Relaxing this order promised next to no gain, so its structure is the one to which the parallel start relaxed. The list leaves out further states, from −0.3 up."]}}